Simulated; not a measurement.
{"defect": "a dangling bond on Si, backed by three C", "passivant": "S", "place": "0.8 Å into the 4H-SiC from interface 1, the Si face, (0001), of 4H-SiC under SiO₂", "stack": "SiO₂ on the polar faces of 4H-SiC", "series": ["one dangling bond's passivants (at H183, a dangling bond on Si, backed by three C) in a stack of SiO₂ on the polar faces of 4H-SiC, by the passivant", "S on the dangling bonds in a stack of SiO₂ on the polar faces of 4H-SiC"], "model": "The clean cell has 282 atoms and is 11.1 × 11.1 Å in the plane. It repeats 15 Å of 4H-SiC and 11 Å of amorphous SiO₂, with no vacuum. In the plane the 4H-SiC has r²SCAN's lattice constant (a = 3.078 Å). The film is one small, fully bonded network of about 2.2 g/cm³, which stands in for the glass. Interface 1 has 11 Si–O bonds to the film, with one C adatom on three Si. Interface 2 has eight C–Si and three C–O bonds to the film. The cell is one of 48 networks that were annealed by switching bonds under a model of springs, with eight H atoms on chosen sorts of site. The learned potential PET-MAD relaxed the lowest, and r²SCAN chose among eight for a low energy, a clean gap, a small field in the channel and a usual density. The cell was aged until 47 anneals and pushes with PET-MAD proposed nothing that r²SCAN put 0.01 eV lower. r²SCAN then relaxed its atoms and its period. A real interface has many local structures, and this is only one.", "method": "Plane-wave PAW DFT in our DFT code, with waves that fade out about a cutoff of 510 eV and end at 561, the one k-point (¼, ¼, ¼) and 0.01 eV of Gaussian smearing. The meta-GGA r²SCAN and the screened hybrid HSE06 each relaxed all the atoms, at a fixed lattice. The learned potential PET-MAD, which knows no charge, relaxed 12 starts of the bare defect and 126 with the passivant, and proposed their forms. Rough neutral single points, and then the relaxed states' orbitals, suggested which charges could be stable with the Fermi level between about -1.6 and 4.7 eV on HSE06's scale below. No charge past ±4 was tried, nor past ±2 in a cell that differs from the clean one only by an O atom or an added H. r²SCAN relaxed the likeliest forms, and any that were built by rule, with the charge +1, 0 or −1 when bare and +4, +3, +2, +1, 0 or −1 with the passivant. In each charge that the passivated one held, it also relaxed any new form among the lowest two that another learned potential found from those forms and 32 or more distortions. For the passivated defect that search had two rounds, whose starts and forms are counted together, repeats included. The second had more and other distortions, and handed up to twice as many forms to r²SCAN. HSE06 relaxed the lowest of them, and further starts. Each charge's lowest state was then solved again with a free spin and a search for lower electronic states. A charge counts only if it stays at the defect, and its periodic images are removed by this study's own solution of Komsa and Pasquarello's model for layered dielectrics. The single points are only of the charges that HSE06 holds. So small a cell can't show a shallow level. A layer's band edges are calculated apart, in the same functional on a k-mesh, and lined up by the potential at its inner atoms. They are the bulk material's, and lack a thin layer's confinement, though a monolayer's are those of the lone sheet. A crystal's have r²SCAN's shift from spin–orbit coupling, which nothing else has, and a glass's lie in the tails of its bands. No energy has vibrations or temperature.", "known_errors": "Against 10 measured activation energies of H₂'s reaction with dangling bonds and of the H's loss, with zero-point terms, HSE06 was 0.35 eV off on average (16% of their size). That missed our marks, but beat predicting no change between like cases. The others' mean misses were: HISS 0.36 eV (17%), r²SCAN 0.39 eV (18%). At the Si and Ge of a channel, its barriers counted from H₂ in the gas were on average 0.33 eV too low (21%), and its energies to free an H atom 0.48 eV too high (18%). Some of the measured barriers count from H₂ dissolved in the oxide, which could move that first error by 0.1 eV (6%) either way. Those are all in Si, SiGe, SiC or SiO₂, and no other material's, passivant's or step's energy was checked. r²SCAN's anharmonic X–H stretches were on average 2.6% from 12 measured ones, some of them on free surfaces. That failed our check, as it did no better between like cases than predicting no change. Against 10 measured levels of dangling bonds at Si and SiC under SiO₂, HSE06 was 0.58 eV off on average (28% of the gap). That failed our check, as it did no better between like cases than predicting no change. On Si its +1/0 levels were on average 0.31 eV too low (28%), and its 0/−1 levels 0.13 eV too high (12%). On SiC those of a C adatom over a second-layer C, which may not be the measured centre, were 2.01 eV too high (62%). On the hollow site, which was tried afterwards, its +1/0 level was 0.43 eV too low (13%), and its 0/−1 level 0.92 eV too high (28%). Against 46 measured levels of main-group defects in bulk crystals, placed in the middle of such stacks' channels, HSE06 gave a value for 43, and was 0.13 eV off on average (7% of the gap). That missed our marks, but beat predicting no change between like cases. Against 24 measured levels of transition metals placed likewise, HSE06 was 0.18 eV off on average (13% of the gap). That passed our check. Against 9 measured levels in insulators, which are less surely assigned, HSE06 gave a value for 7, and was 0.54 eV off on average (8% of the insulator's calculated gap), mostly too low. That missed our marks, but beat predicting no change between like cases. Against 36 measured valence offsets at insulators, HSE06 was 0.73 eV off on average (36% of their size), mostly too low. That missed our marks, but beat predicting no change between like cases. HSE06's isotropic hyperfine couplings were a median of 22% from 9 measured ones. That missed our marks, but beat predicting no change between like cases. This stack's HSE06 barrier for holes from 4H-SiC into amorphous SiO₂, at its (0001) face, is 0.64 eV (23%) under the median of 4 laboratories' measurements, which span 1.1 eV. This stack's HSE06 barrier for electrons from the valence edge of 4H-SiC into amorphous SiO₂, at its (0001) face, is 0.72 eV (12%) under one laboratory's measurement. A 4×4 k-mesh moved r²SCAN's formation energies of seven defects by up to 0.03 eV (about 1%) in a stack on Si that is 12 Å wide, and a Si vacancy's by 0.18 eV (about 5%) in one of 11 Å. The search for forms had one round unless the method says two, and it can miss a lower one, above all in a glass. After one round, a harder search put some charge over 0.1 eV lower in r²SCAN in 18 of 70 random defects, by 0.55 eV on average (19% of those formation energies) and up to 1.3. After two, a third round did so in 8 of 50 others, by 0.47 eV on average (23% of those formation energies) and up to 1.0. A state with fewer than two unpaired electrons had our DFT code's light search for lower electronic states, and its standard one lowered none of 180 such states. In 139 defects, VASP's r²SCAN levels on the same structures differed by 0.02 eV on average (0.8% of the first layer's HSE06 gap). In 73 cases drawn at random, a wider search from another seed found a passivated form over 0.1 eV lower in r²SCAN for 21, by up to 3.44 eV (74% of its binding energy). In 69 cases, VASP's r²SCAN binding energy on the same structures differed by 0.03 eV on average (0.5%).", "notes": ["The stack was built round an H atom at this site, so a larger passivant may have less room than one that was there as the insulator grew.", "In each charge the search preferred forms in which the passivant stays as a cap on that atom. One with other bonds can be lower.", "In HSE06 the passivant isn't only a cap, as it also bonds to other atoms: in charge +1, O264; in charge 0, Si178 and Si211; in charge −1, Si211. Such a charge's energies aren't those of one bond.", "With the passivant: In HSE06's charge 0 the defect's rebonding has left C181 short of a bond, about 4 Å away and 0.6 Å into the amorphous SiO₂ from interface 1, the Si face, (0001), of 4H-SiC under SiO₂. In charge 0 an unpaired electron is centred there. A carrier on such an atom counts as staying at the defect, but the place given and the model of the images don't follow it there. ", "With the passivant: The defect may have further levels in its own layer's wider gap, since a charge whose orbital lies in the bands of 4H-SiC can't be kept on it here.", "With the passivant: In charge +1 it lies 0.3 Å into the amorphous SiO₂ from interface 1, the Si face, (0001), of 4H-SiC under SiO₂."], "conventions": "Edges, levels and orbitals count from each functional's own valence edge of 4H-SiC, where that layer comes nearest to the bare defect. A built-in field makes that edge vary with depth, which moves any energy that changes the charge. A binding energy is what it takes to remove the passivant, and a reaction energy is negative where passivation gives energy off. A solid element has its r²SCAN structure, a dense k-mesh, and no spin unless it's Cr, Mn, Fe, Co or Ni. An energy at an edge or at mid-gap has the Fermi level there in 4H-SiC, and each defect in its lowest held charge. Atoms keep their numbers in the clean stack, added ones follow those, and z runs across the layers. Each near atom is at its periodic image nearest the defect, so a bond may cross the cell's edge. An IAO charge is an atom's charge in our DFT code's intrinsic atomic orbitals.", "band_edges_eV": {"HSE06": {"4H-SiC": {"valence": 0.0, "conduction": 3.13}, "amorphous SiO₂": {"valence": -2.17, "conduction": 5.3}}, "HISS": {"4H-SiC": {"valence": 0.0, "conduction": 3.67}, "amorphous SiO₂": {"valence": -2.55, "conduction": 5.99}}, "TASK": {"4H-SiC": {"valence": 0.0, "conduction": 2.96}, "amorphous SiO₂": {"valence": -2.02, "conduction": 6.48}}, "r²SCAN": {"4H-SiC": {"valence": 0.0, "conduction": 2.6}, "amorphous SiO₂": {"valence": -1.76, "conduction": 4.6}}, "G₀W₀ from HSE06, in the bulk crystal, on HSE06's scale, with no like correction to the defect's levels": {"known_error": "G₀W₀'s edges aren't shown to be better than the hybrids'. It has no vertex terms or vibrations, its gap of Si is 1.41 eV, or 26% over the 1.12 measured at room temperature, and a start from r²SCAN made seven crystals' gaps 6 to 15% narrower.", "4H-SiC": {"valence": -0.68, "conduction": 3.01}}}, "binding_energy_eV": {"against a free S atom": {"with both in charge +1": {"HSE06": 1.66, "HISS": 1.59, "r²SCAN": 1.8}, "with both in charge 0": {"HSE06": 2.51, "HISS": 2.49, "r²SCAN": 2.77}, "with both in charge −1": {"HSE06": 4.25, "HISS": 4.22, "r²SCAN": 4.43}, "at the valence edge": {"HSE06": 1.66, "HISS": 1.59, "r²SCAN": 1.8}, "at mid-gap": {"HSE06": 2.61, "HISS": 2.36, "r²SCAN": 3.07}, "at the conduction edge": {"HSE06": 4.25, "HISS": 4.22, "r²SCAN": 4.37}}}, "reaction_energy_at_mid-gap_eV": {"exchanging atoms with orthorhombic S₈": {"HSE06": 0.24, "HISS": 0.33, "r²SCAN": -0.12}, "from H₂S, giving off H₂": {"HSE06": 0.66, "HISS": 0.82, "r²SCAN": 0.16}}, "effect on the gap of 4H-SiC": {"bare, it has a deep level in the gap; with the passivant, it has a deep level in the gap": ["HSE06", "HISS", "TASK", "r²SCAN"]}, "lowest_held_charges_as_the_Fermi_level_rises_through_that_gap": {"bare": {"HSE06": ["+1", "0", "−1"], "HISS": ["+1", "0", "−1"], "TASK": ["+1", "0"], "r²SCAN": ["+1", "0"]}, "passivated": {"HSE06": ["+1", "0", "−1"], "HISS": ["+1", "0", "−1"], "TASK": ["+1", "0", "−1"], "r²SCAN": ["+1", "0", "−1"]}}, "charge_transition_levels_eV": {"bare": {"+1/0": {"HSE06": 1.72, "HISS": 1.99, "TASK": 1.47, "r²SCAN": 1.26}, "0/−1": {"HSE06": 3.05, "HISS": 3.54, "TASK": 2.97, "r²SCAN": 2.67}}, "passivated": {"+1/0": {"HSE06": 0.87, "HISS": 1.09, "TASK": 0.3, "r²SCAN": 0.29}, "0/−1": {"HSE06": 1.32, "HISS": 1.81, "TASK": 0.9, "r²SCAN": 1.01}}}, "agreement_of_the_functionals": {"spread_of_the_binding_energy_at_mid-gap": "0.71 eV, or 27% of HSE06's binding energy", "all_give_the_reaction_with_the_elements_one_sign": false}, "bare_at_mid-gap_in_HSE06": [{"charge": "+1", "net_spin_moment_mu_B": 0, "atoms": [{"atom": "Si171", "bonds_angstrom": {"C156": 1.813, "C155": 1.817, "C153": 1.822}, "bond_angles_degrees": [116.4, 117.7, 119.1], "iao_charge": 1.18, "iao_charge_in_the_clean_stack": 0.9}], "largest_move_of_a_host_atom_angstrom": {"within 5 Å": 0.38, "beyond": 0.14}, "localised_orbitals": [{"eV": 2.19, "spin": "both", "filling": 0.0, "share_on_the_near_atoms": 0.81, "largest_shares": {"Si171": 0.39}}], "included_correction_for_periodic_images_eV": 0.1}], "passivated_in_HSE06": [{"charge": "+1", "net_spin_moment_mu_B": 0, "atoms": [{"atom": "S283", "bonds_angstrom": {"O264": 1.779, "Si171": 2.239}, "bond_angles_degrees": [100.6], "iao_charge": 0.16}, {"atom": "Si171", "bonds_angstrom": {"C153": 1.869, "C156": 1.873, "C155": 1.888, "S283": 2.239}, "bond_angles_degrees": [93.5, 109.0, 110.6, 113.0, 113.7, 116.4], "iao_charge": 0.98, "iao_charge_in_the_clean_stack": 0.9}], "new_bonds_angstrom": {"Si171–S283": 2.24, "O264–S283": 1.78}, "largest_move_of_a_host_atom_angstrom": {"within 5 Å": 0.27, "beyond": 0.07}, "localised_orbitals": [{"eV": 2.75, "spin": "both", "filling": 0.0, "share_on_the_near_atoms": 0.89, "largest_shares": {"S283": 0.46, "O264": 0.18}}], "included_correction_for_periodic_images_eV": 0.13}, {"charge": "0", "net_spin_moment_mu_B": 1, "atoms": [{"atom": "S283", "bonds_angstrom": {"Si178": 2.238, "Si171": 2.304, "Si211": 2.561}, "bond_angles_degrees": [75.1, 98.2, 125.9], "iao_charge": -0.27}, {"atom": "Si171", "bonds_angstrom": {"C153": 1.845, "C155": 1.898, "C156": 1.921, "S283": 2.304}, "bond_angles_degrees": [80.8, 105.8, 106.0, 107.9, 116.5, 137.8], "iao_charge": 0.99, "iao_charge_in_the_clean_stack": 0.9}, {"atom": "C181", "bonds_angstrom": {"H182": 1.081, "Si175": 1.923, "Si176": 1.929}, "bond_angles_degrees": [88.4, 135.2, 136.3], "iao_charge": -0.67, "iao_charge_in_the_clean_stack": -0.78}, {"atom": "Si178", "bonds_angstrom": {"C153": 1.855, "C152": 1.874, "C160": 1.886, "S283": 2.238}, "bond_angles_degrees": [82.4, 104.6, 105.4, 105.9, 117.3, 139.8], "iao_charge": 0.99, "iao_charge_in_the_clean_stack": 1.0}], "new_bonds_angstrom": {"Si171–S283": 2.3, "Si178–S283": 2.24, "Si211–S283": 2.56}, "broken_bonds_angstrom": {"Si178–C181": 3.07}, "largest_move_of_a_host_atom_angstrom": {"within 5 Å": 0.82, "beyond": 0.2}, "hirshfeld_spins": {"C181": 0.62}, "hyperfine_couplings_MHz": [{"atom": "C181", "isotope": "C-13", "isotropic": 87.1, "principal_values": [16.4, 19.8, 225.1]}, {"atom": "H182", "isotope": "H-1", "isotropic": -36.5, "principal_values": [-70.4, -37.9, -1.2]}, {"atom": "C160", "isotope": "C-13", "isotropic": 47.3, "principal_values": [40.5, 40.8, 60.6]}, {"atom": "Si175", "isotope": "Si-29", "isotropic": 40.1, "principal_values": [36.1, 39.3, 44.9]}], "localised_orbitals": [{"eV": -0.39, "spin": "up", "filling": 1.0, "share_on_the_near_atoms": 0.44, "largest_shares": {"S283": 0.23, "O226": 0.06}}, {"eV": -0.38, "spin": "down", "filling": 1.0, "share_on_the_near_atoms": 0.47, "largest_shares": {"S283": 0.25, "O226": 0.06}}, {"eV": 0.09, "spin": "up", "filling": 1.0, "share_on_the_near_atoms": 0.67, "largest_shares": {"C181": 0.48, "C160": 0.09, "H182": 0.07}}, {"eV": 2.86, "spin": "down", "filling": 0.0, "share_on_the_near_atoms": 0.69, "largest_shares": {"C181": 0.36, "C160": 0.07, "H182": 0.07, "Si178": 0.06}}], "included_correction_for_periodic_images_eV": 0.0}, {"charge": "−1", "net_spin_moment_mu_B": 0, "atoms": [{"atom": "S283", "bonds_angstrom": {"Si171": 2.179, "Si211": 2.323}, "bond_angles_degrees": [105.3], "iao_charge": -0.35}, {"atom": "Si171", "bonds_angstrom": {"C153": 1.872, "C155": 1.906, "C156": 1.949, "S283": 2.179}, "bond_angles_degrees": [85.4, 104.3, 107.1, 109.4, 116.3, 133.8], "iao_charge": 0.95, "iao_charge_in_the_clean_stack": 0.9}], "new_bonds_angstrom": {"Si171–S283": 2.18, "Si211–S283": 2.32}, "largest_move_of_a_host_atom_angstrom": {"within 5 Å": 0.58, "beyond": 0.2}, "localised_orbitals": [{"eV": 0.18, "spin": "both", "filling": 1.0, "share_on_the_near_atoms": 0.57, "largest_shares": {"S283": 0.29, "O226": 0.09}}, {"eV": 0.53, "spin": "both", "filling": 1.0, "share_on_the_near_atoms": 0.58, "largest_shares": {"S283": 0.34, "C160": 0.15, "C181": 0.09, "O264": 0.07}}], "included_correction_for_periodic_images_eV": 0.15, "near_atoms_angstrom": {"Si171": [0.54, 0.47, -0.81], "S283": [-0.29, -0.35, 1.02], "C153": [-1.14, 0.11, -1.56], "Si178": [-1.65, -1.6, -0.79], "C155": [1.98, -0.63, -1.4], "C156": [1.04, 2.27, -1.38], "Si179": [-2.34, 1.38, -0.96], "Si168": [1.51, -2.34, -0.74], "Si211": [1.52, -1.24, 2.18], "O277": [-2.42, 1.55, 0.66], "O226": [1.66, -2.3, 0.87], "O264": [1.88, 0.38, 2.31], "Si138": [-1.08, 0.11, -3.4], "Si172": [-0.2, 3.58, -0.86], "Si173": [3.75, -0.17, -0.85], "Si140": [1.95, -0.62, -3.3], "Si174": [2.75, 2.75, -0.72], "O281": [0.69, -1.82, 3.48], "Si141": [1.07, 2.31, -3.3]}}], "higher_forms_with_the_passivant": {"charge +1": {"r²SCAN": [{"eV_higher": 0.22, "net_spin_moment_mu_B": 0, "new_bonds_angstrom": {"Si171–S283": 2.31, "Si220–S283": 2.23, "O264–S283": 1.61}, "broken_bonds_angstrom": {"Si220–O264": 3.16}}, {"eV_higher": 0.34, "net_spin_moment_mu_B": 0, "new_bonds_angstrom": {"C153–S283": 2.04, "Si171–S283": 2.03}}]}, "charge 0": {"HSE06": [{"eV_higher": 0.13, "net_spin_moment_mu_B": 1, "new_bonds_angstrom": {"Si171–S283": 2.12}}], "r²SCAN": [{"eV_higher": 0.18, "net_spin_moment_mu_B": 1, "new_bonds_angstrom": {"Si171–S283": 2.13}}]}, "charge −1": {"r²SCAN": [{"eV_higher": 0.42, "net_spin_moment_mu_B": 0, "new_bonds_angstrom": {"Si171–S283": 2.06, "Si220–S283": 2.38}}]}}, "charges_tried_and_not_held_with_the_passivant": {"r²SCAN": {"+4": "a hole lay in the stack's own filled states, wholly or in part", "+3": "a hole lay in the stack's own filled states, wholly or in part", "+2": "a hole lay in the stack's own filled states, wholly or in part"}}, "run_times": ["r²SCAN relaxation in our DFT code, 5 runs (281 to 282 atoms): 48 to 123 s each on 16 vCPUs (AMD EPYC).", "search of the defect's forms with the learned potential PET-MAD, 3 runs (281 to 282 atoms): 452 to 1,491 s each on 16 vCPUs (AMD EPYC).", "r²SCAN single point with a search for lower states in our DFT code, 3 runs (281 to 282 atoms): 100 to 117 s each on 16 vCPUs (AMD EPYC).", "r²SCAN rough single points on the proposed forms in our DFT code, 7 runs (281 to 282 atoms): 34 to 116 s each on 16 vCPUs (AMD EPYC, AMD EPYC 9755, Intel Xeon 6975P-C).", "r²SCAN single point with a search for lower states in our DFT code (281 atoms): 14 s on one H200.", "HSE06 relaxation in our DFT code, 3 runs (281 to 282 atoms): 184 to 367 s each on 16 vCPUs (AMD EPYC).", "HSE06 single point with a search for lower states in our DFT code, 4 runs (281 to 282 atoms): 29 to 42 s each on one H200.", "HSE06 relaxation in our DFT code, 5 runs (281 to 282 atoms): 15 to 23 s each on one H100.", "HISS single point with a search for lower states in our DFT code, 5 runs (281 to 282 atoms): 46 to 67 s each on one H100.", "HISS single point with a search for lower states in our DFT code, 2 runs (281 to 282 atoms): 53 to 57 s each on one H200.", "TASK single point with a search for lower states in our DFT code, 3 runs (281 to 282 atoms): 84 to 191 s each on 16 vCPUs (AMD EPYC).", "TASK single point with a search for lower states in our DFT code (281 atoms): 15 s on one H200.", "r²SCAN relaxation in our DFT code, 29 runs (282 atoms): 10 to 27 s each on one H100.", "relaxations with a learned potential, and not DFT, 6 runs (282 atoms): 4 to 17 s each on one shared H100.", "r²SCAN single point with a search for lower states in our DFT code, 4 runs (282 atoms): 12 to 13 s each on one H100.", "HSE06 single point with a search for lower states in our DFT code, 3 runs (282 atoms): 31 to 39 s each on one H100.", "TASK single point with a search for lower states in our DFT code, 3 runs (282 atoms): 13 to 18 s each on one H100."]}